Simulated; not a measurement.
{"formula": "Ba2GaUO6", "space_group": "Fm-3m", "property": "band gap", "method": {"name": "HSE06, without phonons or spin–orbit coupling", "program": "dft", "known_error": "We have no test on such magnets, and in our tests on four magnetic dioxides of actinides HSE06 missed the measured gap by 0.3 eV on average."}, "notes": ["Whether the gap is direct is judged in the zone of the magnetic cell, which is twice as large as the crystal's primitive cell and folds its bands.", "Spin–orbit coupling, which is left out, splits a partly filled f shell, and may change this gap markedly.", "The remaining notes are on the crystal's structure and ground state.", "The ground state's moments on uranium are the spins alone, without the orbital moments that spin–orbit coupling brings. The real moments on uranium, and their order, may be quite different, or they may vanish.", "r²SCAN+U can choose the wrong magnetic order, or give one to a crystal that really has none."], "values": {"band_gap_eV": 4.02, "gap_type": "indirect, but nearly direct", "least_direct_gap_eV": 4.03, "band_gap_with_spin_orbit_eV": null, "sizes_of_the_largest_moments_within_atomic_spheres_μB": {"U": 0.87}}, "structure": {"cell": {"a": 8.33}, "sites": [["Ba", "8c", 0.25, 0.25, 0.25], ["Ga", "4a", 0, 0, 0], ["U", "4b", 0.5, 0.5, 0.5], ["O", "24e", 0.2421, 0, 0]], "relaxed_in": "r²SCAN+U (U = 1 eV on uranium)", "starting_structure": "a calculated one from the Alexandria database"}, "ground_state": {"method": "r²SCAN+U", "program": "dft", "energy_above_hull_meV_per_atom": 0, "band_gap_eV": 2.66, "band_gap_with_spin_orbit_eV": 2.46, "magnetic_order": "antiferromagnetic"}, "notes_on_the_results": {"notes": ["HSE06 with spin–orbit coupling isn't set up here for magnets. The change that the coupling makes in r²SCAN+U would leave a gap of 3.82 eV, but what it does to this partly filled shell there needn't hold in HSE06."]}, "run_times": {"this_property": ["HSE06 single point with band energies, 2 runs (20 atoms, 36 k-points, bands at 3 k-points, spin-polarised): 4.6 to 4.7 min each on 16 vCPUs (Intel Xeon).", "PBEsol+U single point, 2 runs (20 atoms, 16 k-points, spin-polarised): 17 s each on 4 vCPUs (Intel Xeon).", "PBEsol+U search for the lowest filling of the orbitals (20 atoms, 16 k-points, spin-polarised, light settings): 10 s on 4 vCPUs (Intel Xeon).", "Together these used 2.5 vCPU-hours."]}}